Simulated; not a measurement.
{"formula": "La3Co4Sn13", "space_group": "Pm-3n", "property": "optical response and colour of a metal", "method": {"name": "r²SCAN", "program": "dft", "known_error": "In our tests on 21 metals, its reflectance near 633 nm missed the measured one by 4 percentage points in the median, but by 19 to 28 in copper, TiN and AuAl₂, and in an earlier test by 38 in VN."}, "notes": ["The spectrum is that of independent particles, without local fields or spin–orbit coupling. The free electrons' damping isn't calculated, but taken as 0.1 eV. The transitions between bands are smeared by 0.1 eV, and their lifetimes, which would smooth peaks and dips, are left out.", "A reflectance is a flat surface's at normal incidence, and the colour is that of its mirror reflection in daylight. They and ε are means over polarisations. The film is free-standing and has that mean ε, and the sunlight is AM1.5G. The sphere is far smaller than the wavelength, and a value for a range is a mean over photon energy. The dip is the lowest clear local minimum from 390 to 750 nm, and its place is only rough.", "r²SCAN misplaces the f levels of La, so the transitions from or to them are unreliable.", "The lowest plasmon is taken as the first energy at which ε₁ rises through zero with an ε₂ under 2, or under 5 if that zero is sharp. The strongest peak of energy loss can lie far higher. Over 8 eV ε₁ often grazes zero, so the plasmon can be many eV wide, and another zero could have counted. Its energy hasn't been tested against measurement.", "The remaining notes are on the crystal's structure and ground state.", "r²SCAN puts the magnetic metals Cr, Fe and Co too low in energy beside many of their compounds, so one that has been made can seem unstable, most of all where that element is among its competing phases. r²SCAN puts grey tin, the reference for Sn, about 0.1 eV per atom too far below white tin, the metal (against the real difference in Mehl et al., arXiv:2010.07168). So a metal's formation energy can be about 0.1 eV too high for each Sn atom, as our fit to measured intermetallics also finds, with a wide scatter. That changes its energy above the hull only where elemental Sn is a competing phase."], "structure": {"cell": {"a": 9.64}, "sites": [["La", "6c", 0.25, 0, 0.5], ["Co", "8e", 0.25, 0.25, 0.25], ["Sn", "2a", 0, 0, 0], ["Sn", "24k", 0, 0.1578, 0.301]], "relaxed_in": "r²SCAN", "starting_structure": "a measured one from the Crystallography Open Database"}, "values": {"unscreened_plasma_energy_of_free_electrons_eV": 1.81, "lowest_plasmon_eV": 14.21, "interband_onset_eV": null, "reflectance_percent": {"450 nm": 56, "550 nm": 61, "633 nm": 60, "650 nm": 60}, "permittivity_at_633_nm": {"ε1": 3.8, "ε2": 33}, "dip_in_reflectance": {"wavelength_nm": 440, "reflectance_percent": 56}, "interband_ε2": {"0.5 eV": 78, "0.75 eV": 42, "1 eV": 39, "1.25 eV": 41, "1.5 eV": 40, "2 eV": 33, "3 eV": 23, "5 eV": 7.1}, "colour_CIELAB": {"L*": 82, "a*": -1, "b*": 3, "C*": 4}, "sunlight_absorbed_by_an_opaque_piece_percent": 39, "daylight_through_a_10_nm_film_percent": 14, "absorption_of_a_small_sphere_in_water_um2_per_um3": {"400 to 700 nm": 10, "700 to 1350 nm": 3.2}, "mean_interband_ε2_from_800_to_2500_nm": 44}, "ground_state": {"method": "r²SCAN", "program": "dft", "energy_above_hull_meV_per_atom": 25, "magnetic_order": "none"}, "notes_on_the_results": {"notes": ["The mean ε₁ first rises through zero at 0.52 eV, but with an ε₂ of 75 that is too damped to count as a plasmon. The lowest zero that is sharp, or has little loss, is the plasmon at 14.21 eV.", "The mean ε₂ of the transitions between bands is already over 1 at 0.3 eV, the lowest energy that is looked at, so no onset is given. A clear window, in which it stays under 1 just above the plasmon, is looked for only where the plasmon lies under 5 eV.", "The absorption of a small sphere of it in water has no strong, clear peak between 0.5 and 5 eV, but rises to 63 μm² per μm³ by 5 eV. The sphere's plasmon needs ε₁ near −3.5 and a small ε₂."]}, "run_times": {"this_property": ["r²SCAN single point with independent-particle optics (40 atoms, 5×5×5 k-mesh, 646 bands, k·p interpolation between the k-points): 2.1 min on 16 vCPUs (AMD EPYC)."]}}